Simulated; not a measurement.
{"formula": "SrCo2Si2", "space_group": "I4/mmm", "property": "shifts of the vibrations at Γ with pressure", "method": {"name": "harmonic modes at Γ, from force constants by perturbation theory in r²SCAN, in cells with 2% less and more volume, with the shape and atoms relaxed", "program": "The DFT code, with our own scripts for the modes and their slopes", "known_error": "In our only test on a metal, Sb, the slope was nearly twice the measured one, while in 14 insulators without moments, half of 62 measured slopes, all under 10 cm⁻¹ per GPa, were met within 0.4."}, "notes": ["A Grüneisen parameter is −d ln ν/d ln V, and a slope is that times the frequency over the bulk modulus, both at zero pressure and 0 K.", "In our tests, two codes' Grüneisen parameters differed by up to 0.15 for lines above 170 cm⁻¹, and mostly by up to 0.4 for those from 90 to 150, and none under 90 was compared. For a line near 90 cm⁻¹ that pressure softens fast, they were −5.9 and −4.4.", "In our tests on 20 non-magnetic metals in r²SCAN, 1.5 times the k-points along each axis changed the highest line's Grüneisen parameter by 3% or less in 18, and by 10 and 14% in the other two.", "The k-points can move a metal's low modes far: in our tests a denser mesh raised one by half in one metal, and made a large imaginary one real in another."], "caution": "Some of these results are doubtful; see the notes after them.", "structure": {"cell": {"a": 3.906, "c": 10.832}, "sites": [["Sr", "2a", 0, 0, 0], ["Co", "4d", 0, 0.5, 0.25], ["Si", "4e", 0, 0, 0.3516]], "relaxed_in": "r²SCAN", "starting_structure": "a calculated one from the Materials Project"}, "values": {"highest_mode_slope_cm-1_per_GPa": 3.0, "highest_mode_gruneisen_parameter": 0.53, "least_gruneisen_parameter_of_modes_from_50_cm-1": 0.15, "modes": [{"frequency_cm-1": 154, "symmetry": "Eu", "allowed_in": "infrared", "gruneisen_parameter": 2.3, "slope_cm-1_per_GPa": 5.0, "kinetic_energy_and_motion": "Sr 66%, Co 28%"}, {"frequency_cm-1": 166, "symmetry": "A2u", "allowed_in": "infrared", "gruneisen_parameter": 2.2, "slope_cm-1_per_GPa": 5.2, "kinetic_energy_and_motion": "Sr 66%, Co 26%"}, {"frequency_cm-1": 217, "symmetry": "Eg", "allowed_in": "Raman", "gruneisen_parameter": 0.8, "slope_cm-1_per_GPa": 2.5, "kinetic_energy_and_motion": "Co 68%, Si 32%"}, {"frequency_cm-1": 228, "symmetry": "B1g", "allowed_in": "Raman", "gruneisen_parameter": 0.92, "slope_cm-1_per_GPa": 3.0, "kinetic_energy_and_motion": "Co 100%"}, {"frequency_cm-1": 333, "symmetry": "A1g", "allowed_in": "Raman", "gruneisen_parameter": 0.15, "slope_cm-1_per_GPa": 0.7, "kinetic_energy_and_motion": "Si 100%"}, {"frequency_cm-1": 347, "symmetry": "A2u", "allowed_in": "infrared", "gruneisen_parameter": 0.9, "slope_cm-1_per_GPa": 4.5, "kinetic_energy_and_motion": "Si 71%, Co 28%; stretches Co–Si"}, {"frequency_cm-1": 390, "symmetry": "Eu", "allowed_in": "infrared", "gruneisen_parameter": 0.55, "slope_cm-1_per_GPa": 3.1, "kinetic_energy_and_motion": "Si 73%, Co 26%; stretches Co–Si"}, {"frequency_cm-1": 401, "symmetry": "Eg", "allowed_in": "Raman", "gruneisen_parameter": 0.53, "slope_cm-1_per_GPa": 3.0, "kinetic_energy_and_motion": "Si 68%, Co 32%; stretches Co–Si"}], "bulk_modulus_GPa": 70, "percent_change_of_axes_for_1_percent_of_volume": {"a": 0.1, "c": 0.81}}, "ground_state": {"method": "r²SCAN", "program": "dft", "energy_above_hull_meV_per_atom": 0, "magnetic_order": "none"}, "notes_on_the_results": {"notes": ["If it's really a metal, free electrons largely hide the infrared lines.", "A separate calculation of its harmonic spectrum, by frozen waves, found no imaginary mode at its own wavevectors."]}, "run_times": {"this_property": ["r²SCAN relaxation in a fixed cell, 5 runs (5 atoms, 1,125 k-points): from 15 s (1 step) to 21 s (3 steps) on 4 vCPUs (AMD EPYC), summing to 91 s.", "r²SCAN DFPT Γ-point phonons with their ground state, 3 runs (5 atoms, 1,125 k-points): 96 s to 2.2 min each on 16 vCPUs (AMD EPYC), summing to 5.5 min.", "Together these used 93 vCPU-minutes."]}}